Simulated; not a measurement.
{"material": "amorphous Si₆₆La₃₄ oxynitride with 26% N", "nominal_atomic_percent": {"La": 12.98, "N": 16.07, "O": 45.75, "Si": 25.2}, "how_its_cells_were_made": "The learned potential PET-MAD-S 1.6 cooled 6 melts of about 99 atoms (starting temperature 3800 to 4100 K) at 83 to 91 K/ps, with its pressure corrected to DFT's, to 45% of their starting temperature, and then to 300 K in a few ps. VASP, in r²SCAN+rVV10 without spin, then relaxed each glass's atoms and volume at 0 K. Springs kept the hot anions from pairing. So fast a quench leaves more disorder than a real glass has, and the composition may really crystallise or unmix.", "cell": "Number 6 of 6. One cell's values scatter about the glass's.", "atoms_in_the_cell": {"La": 13, "N": 15, "O": 45, "Si": 24}, "structure": {"method": "A learned potential's quench, last relaxed in r²SCAN+rVV10 by our DFT code.", "cubic_cell_side_angstrom": 11.176, "positions_angstrom": {"La": [[6.54, 8.86, 4.61], [10.42, 8.84, 4.87], [7.19, 3.92, 5.55], [2.39, 9.13, 10.61], [6.55, 1.74, 9.19], [1.58, 5.46, 9.19], [1.41, 5.98, 1.85], [3.87, 3.37, 2.9], [4.49, 1.11, 5.61], [2.43, 1.32, 8.9], [4.81, 6.37, 10.98], [8.93, 8.59, 1.19], [7.03, 1.07, 2.51]], "N": [[8.3, 8.27, 8.26], [8.44, 5.46, 7.57], [2.73, 9.81, 2.6], [4.57, 8.84, 0.69], [7.12, 8.79, 10.78], [4.05, 8.02, 3.56], [10.72, 4.77, 3.07], [9.83, 10.94, 0.45], [6.06, 0.16, 0.36], [6.04, 4.46, 7.7], [7.71, 3.73, 9.97], [4.8, 9.61, 6.59], [2.97, 5.54, 4.24], [7.25, 6.15, 9.99], [2.94, 8.76, 8.2]], "O": [[1.04, 7.88, 3.44], [8.09, 5.16, 3.37], [4.37, 1.72, 10.13], [5.68, 5.7, 3.82], [1.61, 3.12, 9.98], [9.69, 1.21, 2.71], [6.52, 5.17, 1.21], [9.02, 5.88, 1.0], [3.94, 5.85, 1.91], [11.04, 4.41, 8.08], [6.94, 7.51, 2.48], [3.24, 3.1, 5.21], [6.87, 0.01, 4.83], [0.88, 0.51, 2.08], [3.23, 0.53, 0.88], [8.95, 1.55, 5.1], [3.93, 4.77, 9.42], [10.37, 6.76, 6.82], [10.96, 2.3, 0.58], [5.64, 7.74, 8.7], [8.68, 10.48, 6.6], [7.06, 1.68, 6.8], [2.42, 6.84, 10.92], [9.74, 4.31, 5.64], [4.21, 2.55, 7.68], [8.87, 9.26, 3.36], [3.18, 1.15, 3.46], [1.01, 11.0, 10.07], [0.34, 4.92, 0.05], [2.01, 3.58, 1.46], [10.02, 10.27, 8.87], [11.08, 8.75, 10.85], [2.65, 0.07, 6.82], [3.21, 4.94, 7.04], [8.52, 3.6, 1.34], [2.19, 9.07, 5.4], [8.23, 7.58, 5.64], [10.96, 10.99, 4.72], [0.1, 2.46, 4.44], [4.85, 10.02, 9.54], [5.99, 2.58, 4.14], [7.42, 10.87, 8.8], [1.0, 4.61, 5.55], [5.5, 10.23, 2.93], [5.25, 2.31, 1.42]], "Si": [[4.36, 9.26, 2.3], [4.69, 1.16, 0.43], [4.67, 9.0, 8.21], [4.16, 6.33, 3.46], [9.28, 4.74, 2.24], [4.4, 4.16, 7.98], [11.0, 4.05, 4.57], [0.92, 3.4, 0.25], [10.63, 0.92, 1.36], [7.3, 4.91, 8.78], [10.73, 10.28, 10.36], [7.87, 4.79, 0.15], [5.75, 9.77, 10.97], [8.72, 7.11, 7.09], [7.16, 7.77, 9.47], [3.03, 9.65, 6.72], [6.84, 5.94, 2.65], [8.58, 10.0, 8.21], [2.45, 0.28, 2.33], [2.41, 8.66, 3.83], [10.07, 5.1, 7.08], [7.89, 0.6, 5.92], [10.32, 1.18, 4.24], [2.64, 4.56, 5.53]]}}, "density": {"method": "The volume that VASP's r²SCAN+rVV10 gave after the learned potential's quench.", "known_error": "It was 4% from the measured density (root mean square) in 45 oxide glasses and dense films.", "g_per_cm3": 4.06}, "thermal_conductivity": {"method": "Calculated by the harmonic theory of Allen and Feldman, in r²SCAN+rVV10 without spin, by our plane-wave PAW DFT code. That relaxed the cell's atoms again at its volume, to 0.003 eV/Å, and found its force constants by perturbation theory, at 500 eV and Γ. They were interpolated to 4×4×4 wavevectors, with the long-ranged forces of the Born charges. A mode's diffusivity sums its couplings to the others by the heat flux, and we gave that sum's delta function a Gaussian's standard deviation of 1.4 meV, which is four spacings of the lower half of the modes. The modes have Bose–Einstein statistics, and the structure is frozen at every temperature. Anharmonicity, the long free paths of sound waves, any electrons' heat and a film's interfaces are left out.", "known_error": "It usually reads low, and it failed its check on films. For about 55 bulk oxide glasses at room temperature, it gave a median 0.8 of the measured value, and 0.65 to 1.1 for eight in ten. About a quarter of those were measured as diffusivities, which we multiplied by our own heat capacities. For 19 oxide and nitride films the median was 0.8 too, but that range was 0.5 to 1.6, and it predicted the changes between one laboratory's films no better than assuming none. In–Zn and In–Ga–Zn oxides read 0.45 to 0.75, and no oxide of Hf or Zr could be checked. Other temperatures are nearly unchecked, and the cold values can be much lower still, as Si₃N₄'s was at 100 K.", "at_300_k_w_per_m_k": 0.67, "along_x_y_and_z_at_300_k_w_per_m_k": [0.631, 0.592, 0.788], "by_temperature_w_per_m_k": {"100 K": 0.336, "150 K": 0.463, "200 K": 0.553, "250 K": 0.62, "300 K": 0.67, "400 K": 0.738, "500 K": 0.779, "600 K": 0.806}}, "dielectric_response": {"method": "Perturbation theory in r²SCAN+rVV10 by our DFT code, on a shifted 2×2×2 mesh, with the ions' part from the harmonic modes at Γ. One soft mode can dominate that part in a cell.", "known_error": "These weren't themselves checked against measurements. In 356 oxide cells both constants were a median 2% above those of a method in VASP, whose static constant erred by about 25% against measured oxides. That one was 1.6 to 1.8 times too high for five of nine films with much La or Zr, and only 0.4 to 0.6 of the four highest measured constants, those of Nb₂O₅, SrTa₂O₆, LaLuO₃ and a bismuth borate.", "electronic_dielectric_constant": 3.32, "static_dielectric_constant": 11.2, "mean_born_charges_e": {"La": 3.95, "N": -2.32, "O": -2.05, "Si": 3.16}}, "run_times": ["r²SCAN+rVV10 relaxation, perturbation theory with a field and Allen–Feldman sums in our DFT code (97 atoms): 480 s on 16 vCPUs (AMD EPYC)."]}